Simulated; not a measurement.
{"formula": "C4H8MnN2O6", "space_group": "C2/c", "property": "magnetic ordering temperature, exchange couplings and magnons", "method": {"name": "r²SCAN+U+rVV10 (U = 1.7 eV on Mn) fit to collinear orders' energies, with a classical Monte Carlo", "program": "The DFT code and UppASD 6.0.2", "known_error": "On oxides and fluorides with a U it was mostly too low, and came within a quarter of the measured ordering temperature for 7 of 9 in our first test but only 1 of 11 in a second, where it gave 0.1 to 2 times the measured one, and it was far too high for a ferromagnetic iodide."}, "notes": ["The couplings are from the energies of collinear orders, with the relaxed crystal held. 16 runs were made, in cells of up to 84 atoms. The k-meshes have 12 to 24 points.", "The magnons are from linear spin-wave theory without anisotropy.", "The Curie–Weiss temperature is much rougher than an ordering temperature, and can have the wrong sign where couplings compete.", "A coupling's neighbours are the number of such pairs that an atom of its first site has, on average.", "With the same couplings, quantum spins S would have mean-field and Curie–Weiss temperatures (S + 1)/S times as large as these classical ones.", "With a U the couplings and magnons may still be too strong. Classical spins order too low, which can hide that in the temperature.", "The remaining notes are on the crystal's structure and ground state.", "In our tests on oxides of divalent Mn or Ni, the gap in r²SCAN with a U was mostly too narrow, by up to 1.8 eV.", "r²SCAN+U+rVV10 can choose the wrong magnetic order, or give one to a crystal that really has none."], "caution": "The crystal's structure or ground state is in some doubt; see the notes after the results.", "structure": {"cell": {"a": 12.72, "b": 8.755, "c": 8.089, "beta": 115}, "sites": [["N", "8f", 0.0704, 0.2085, 0.3978], ["H", "4e", 0, 0.4031, 0.25], ["H", "4e", 0, 0.6897, 0.25], ["H", "8f", 0.076, 0.0917, 0.3972], ["H", "8f", 0.1215, 0.2693, 0.512], ["H", "8f", 0.2476, 0.0671, 0.6738], ["Mn", "4c", 0.25, 0.25, 0], ["C", "4e", 0, 0.279, 0.25], ["C", "4e", 0, 0.8156, 0.25], ["C", "8f", 0.2092, 0.4928, 0.7062], ["O", "8f", 0.09, 0.1176, 0.86], ["O", "8f", 0.1639, 0.4461, 0.0517], ["O", "8f", 0.2078, 0.3513, 0.7343]], "relaxed_in": "r²SCAN+U+rVV10 (U = 1.7 eV on Mn)", "starting_structure": "a measured one from the Crystallography Open Database"}, "values": {"neel_temperature_K": 9.0, "mean_field_temperature_K": 12, "curie_weiss_temperature_K": -13, "model_keeps_the_order": true, "magnon_bandwidth_meV": 1.3, "fastest_magnon_speed_km_per_s": 0.72, "slowest_magnon_speed_km_per_s": 0.57, "mean_spins_with_what_they_induce_μB": {"Mn": 5.0}, "chief_couplings": [{"pair": "Mn–Mn", "distance_Å": 5.92, "neighbours": 2, "spins": "opposed", "J_meV": -0.48}, {"pair": "Mn–Mn", "distance_Å": 5.96, "neighbours": 4, "spins": "opposed", "J_meV": -0.57}, {"pair": "Mn–Mn", "distance_Å": 8.76, "neighbours": 2, "spins": "parallel", "J_meV": -0.01}]}, "ground_state": {"method": "r²SCAN+U+rVV10", "program": "dft", "energy_above_hull_meV_per_atom": 125, "magnetic_order": "antiferromagnetic"}, "notes_on_the_results": {"notes": ["They are fitted to E = −Σ J e·e over pairs of unit vectors, so a positive J favours parallel spins. There are 7 couplings, out to 8.9 Å, which take in those of longer bonds. Of the couplings, 4 are too small to tell from none, and taken as none. The fit misses the energies by 0.00 meV per spin, where those energies span 3.2 meV per spin.", "All of one atom's couplings add up to: Mn +3.21 meV. In such a sum each counts as positive where it favours this order. In the model, parallel spins lie 3.2 meV per spin above this order, with the structure held.", "In the model this order is stable against every small turn, so no spiral, canting or other order lies lower.", "The remaining notes are on the crystal's structure and ground state.", "Its volume ends 6% smaller than in the measured structure from which it began.", "In rougher runs, whose k-points may differ, another magnetic order lies only 2.1 meV per Mn above the one that is given, and has a gap in r²SCAN+U+rVV10 that is about 0.3 eV narrower."]}, "run_times": {"this_property": ["r²SCAN+U+rVV10 single point, 16 runs (spin-polarised): from 10 s (42 atoms, 24 k-points) to 35 s (84 atoms, 18 k-points) on 16 vCPUs (AMD EPYC), summing to 5.3 min.", "UppASD, classical Heisenberg Monte Carlo temperature scan with the model's ground state and spin waves (2 spins and 8 couplings per cell, supercells of some thousands of spins): 32 s on 16 vCPUs (AMD EPYC).", "Together these used 94 vCPU-minutes."]}}